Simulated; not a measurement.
{"formula": "HfCu9In2", "space_group": "R-3m", "property": "electric field gradients and quadrupole couplings", "method": {"name": "r²SCAN", "program": "dft", "known_error": "In our tests on 74 crystals, 83 quadrupole couplings of various elements lay typically 10% from the measured ones, and within 25% four times in five, though small ones can be far off."}, "notes": ["The gradients are for atoms at rest. Vzz is the tensor's principal value of largest size. A coupling is the size of eQVzz/h, for the isotope's tabulated quadrupole moment Q (Stone, IAEA, INDC(NDS)-0833, 2021). A site's number counts its element's sites in the structure's order.", "Spin–orbit coupling is left out, which can move the gradients at and beside Hf and In. In our tests it moved some heavy elements' by next to nothing, and Bi's in Bi₂Se₃ by over half."], "caution": "Some of these results are doubtful; see the notes after them.", "values": {"sites": {"Hf": {"Vzz_1e21_V_per_m2": 16.6, "asymmetry": 0.0, "isotope": "177Hf", "quadrupole_coupling_size_MHz": 1353, "highest_NQR_line_MHz": 290}, "Cu1": {"Vzz_1e21_V_per_m2": -5.47, "asymmetry": 0.0, "Vzz_axis": "along c", "isotope": "63Cu", "quadrupole_coupling_size_MHz": 29.1, "highest_NQR_line_MHz": 14.5}, "Cu2": {"Vzz_1e21_V_per_m2": -4.7, "asymmetry": 0.0, "Vzz_axis": "along c", "isotope": "63Cu", "quadrupole_coupling_size_MHz": 25.0, "highest_NQR_line_MHz": 12.5}, "Cu3": {"Vzz_1e21_V_per_m2": -4.42, "asymmetry": 0.46, "Vzz_axis": "at 33° to its shortest bond (to Cu)", "isotope": "63Cu", "quadrupole_coupling_size_MHz": 23.5, "highest_NQR_line_MHz": 12.2}, "In": {"Vzz_1e21_V_per_m2": -0.75, "asymmetry": 0.0, "isotope": "115In", "quadrupole_coupling_size_MHz": 13.9, "highest_NQR_line_MHz": 2.32}}}, "structure": {"cell": {"a": 4.899, "c": 24.11}, "sites": [["Hf", "3a", 0, 0, 0], ["Cu", "3b", 0, 0, 0.5], ["Cu", "6c", 0, 0, 0.3337], ["Cu", "18h", 0.1654, 0.8346, 0.2506], ["In", "6c", 0, 0, 0.139]], "relaxed_in": "r²SCAN", "starting_structure": "a calculated one from the Alexandria database"}, "ground_state": {"method": "r²SCAN", "program": "dft", "energy_above_hull_meV_per_atom": 38, "magnetic_order": "none"}, "notes_on_the_results": {"notes": ["By Löwdin's projections, Cu1's d orbitals hold 9.78 electrons, and dxy + dx²−y² − (dxz + dyz)/2 − dz² is −0.02, with z along the axis of Vzz; Cu2's d orbitals hold 9.71 electrons, and dxy + dx²−y² − (dxz + dyz)/2 − dz² is −0.02, with z along the axis of Vzz; Cu3's d orbitals hold 9.76 electrons, and dxy + dx²−y² − (dxz + dyz)/2 − dz² is 0.00, with z along the axis of Vzz. These counts move charge from anions to cations, so they compare only between sites with like neighbours, and to about 0.03 electron. A positive imbalance makes Vzz more positive, but uneven p orbitals, which aren't counted, often outweigh it.", "At Hf and In, a coarser mesh of k-points may change the gradient by up to a quarter, or by 0.04 × 10²¹ V/m² where it is small."]}, "run_times": {"this_property": ["r²SCAN single point with electric field gradients (12 atoms, 1,323 k-points): 19 s on 16 vCPUs (AMD EPYC).", "r²SCAN single point with electric field gradients (12 atoms, 500 k-points): 42 s on 4 vCPUs (Intel Xeon).", "r²SCAN single point (12 atoms, 500 k-points): 59 s on 4 vCPUs (Intel Xeon).", "Together these used 12 vCPU-minutes."]}}